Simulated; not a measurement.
{"formula": "InGa8Al2", "space_group": "C2/m", "property": "relaxed structure and formation energy", "method": {"name": "r²SCAN", "program": "dft", "known_error": "On alloys and other crystals with few anions or none in our tests, it missed measured formation enthalpies by 0.05 eV per atom and volumes by 1.5% on average. Its competing phases and elements may have used any of our builds. Put on one zero, their energies agreed within 0.13 meV per atom in nine of ten, but about one magnetic run in fifty ended in another state."}, "notes": ["The hull is built from a list of measured and predicted phases of these elements, in the same method. Most of those were relaxed by a learned potential and then loosely by DFT, which in a few left the potential's cell as it was.", "The states at the Fermi level are averaged over about 0.1 eV.", "A label such as Ga1 counts that element's sites, in the structure's order.", "The formation energy is relative to tetragonal In, α-Ga and fcc Al.", "Our list of phases has no other structure of this formula, so none was compared."], "values": {"formation_energy_eV_per_atom": 0.109, "energy_above_hull_meV_per_atom": 109, "cohesive_energy_eV_per_atom": 2.83, "band_gap_eV": 0.0, "states_at_fermi_level_per_eV_per_atom": 0.33, "unenhanced_sommerfeld_coefficient_mJ_per_K2_per_mol_of_atoms": 0.79, "density_g_per_cm3": 5.58, "volume_Å3_per_atom": 19.66, "magnetic_order": "none", "dimensions_of_bonding": 3, "is_polar": false, "nearest_neighbours_Å": {"Ga–Ga": 2.56, "Ga–Al": 2.6, "In–Ga": 2.74}, "neighbours": {"In": "8 Ga (2 at 2.74, 2 at 2.80 and 4 at 3.12 Å) [distorted hexagonal bipyramid]", "Ga1": "6 Ga (2 at 2.65, 2 at 2.82 and 2 at 3.22 Å), 1 In at 2.80 Å and 2 Al at 2.93 Å", "Ga2": "4 Ga (2 at 2.65 and 2 at 2.80 Å), 2 Al at 2.69 Å and 1 In at 2.74 Å", "Ga3": "6 Ga at 2.56 to 3.22 Å, 2 Al at 2.60 and 3.00 Å and 1 In at 3.12 Å", "Al": "8 Ga at 2.60 to 3.00 Å and 1 Al at 2.74 Å"}, "lowest_mixture_of_other_formulas": [{"formula": "Ga", "share_of_atoms": 0.727}, {"formula": "Al", "share_of_atoms": 0.182}, {"formula": "In", "share_of_atoms": 0.091}], "energy_above_that_mixture_meV_per_atom": 109}, "structure": {"cell": {"a": 9.052, "b": 9.438, "c": 5.759, "beta": 118.47}, "sites": [["In", "2a", 0, 0, 0], ["Ga", "4g", 0, 0.2964, 0], ["Ga", "4i", 0.3165, 0, 0.0509], ["Ga", "8j", 0.189, 0.1354, 0.5606], ["Al", "4h", 0, 0.3546, 0.5]], "relaxed_in": "r²SCAN", "before_relaxation": {"source": "a calculated one from the Alexandria database", "space_group": "C2/m", "cell": {"a": 8.448, "b": 10.27, "c": 5.684, "beta": 116.31}, "sites": [["In", "2a", 0, 0, 0], ["Ga", "4g", 0, 0.28, 0], ["Ga", "4i", 0.3435, 0, 0.0518], ["Ga", "8j", 0.1823, 0.1335, 0.5578], ["Al", "4h", 0, 0.3618, 0.5]]}}, "notes_on_the_results": {"notes": ["DFT reaches this structure both by itself and after a learned potential has taken the relaxation's first steps. No distortion of lower symmetry was looked for, except any that an order of spins or orbitals brings, so the crystal may be unstable against one.", "No moments survive from a start with parallel spins."]}, "run_times": {"relaxation_and_ground_state": ["The learned potential PET-MAD, first guess at the structure, which DFT may not use (11 atoms): 13 s on 4 vCPUs (AMD EPYC).", "r²SCAN single point, 3 runs (11 atoms): from 9 s (150 k-points, light settings) to 15 s (36 k-points, spin-polarised) on 4 vCPUs (AMD EPYC), summing to 38 s.", "r²SCAN single point, 2 runs (11 atoms): 9 s (441 k-points) and 10 s (150 k-points, spin-polarised, light settings) on 16 vCPUs (AMD EPYC).", "r²SCAN relaxation, 4 runs (11 atoms): from 8 s (75 k-points, 7 steps) to 23 s (441 k-points, 5 steps) on 16 vCPUs (AMD EPYC), summing to 59 s.", "r²SCAN single point with band energies (11 atoms, 245 k-points, bands at 303 k-points): 22 s on 16 vCPUs (AMD EPYC).", "Together these used 30 vCPU-minutes."]}}